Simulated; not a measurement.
{"formula": "C4H4Br2N2", "space_group": "P-1", "property": "relaxed structure and formation energy", "method": {"name": "r²SCAN+rVV10", "program": "dft", "known_error": "On molecular and organic crystals with hydrogen in our tests, none with a Hubbard U, it put 14 formation energies 0.1 eV per atom below their measured enthalpies, and made volumes 5% too small, on average. Its competing phases and elements may have used any of our builds. Put on one zero, their energies agreed within 0.13 meV per atom in nine of ten, but about one magnetic run in fifty ended in another state."}, "notes": ["The hull is built from a list of measured and predicted phases of these elements, in the same method. Most of those were relaxed by a learned potential and then loosely by DFT, which in a few left the potential's cell as it was.", "The formation energy leaves out zero-point energy, which matters with so much hydrogen.", "The cohesive energy is relative to free atoms, and not to free molecules.", "An organic compound can lie far above the hull and still keep, since its bonds change only over high barriers.", "The groups are judged by their atoms' distances, and leave out bonds to metals.", "A label such as C1 counts that element's sites, in the structure's order.", "The formation energy is relative to graphite, H₂ molecules, N₂ molecules and solid Br₂.", "Our list of phases has no other structure of this formula, so none was compared.", "In a crystal of molecules, the gap in r²SCAN+rVV10 was typically 35 to 45% narrower than by G₀W₀ in our tests."], "values": {"formation_energy_eV_per_atom": 0.021, "energy_above_hull_meV_per_atom": 331, "cohesive_energy_eV_per_atom": 4.37, "band_gap_eV": 4.07, "gap_is_direct": false, "least_direct_gap_eV": 4.16, "density_g_per_cm3": 2.54, "volume_Å3_per_atom": 13.09, "magnetic_order": "none", "covalent_groups_of_non_metals_per_formula_unit": {"C4H4Br2N2": 1}, "dimensions_of_bonding": 0, "is_polar": false, "nearest_neighbours_Å": {"C–H": 1.08, "C–N": 1.32, "C–Br": 1.85}, "neighbours": {"C1, C3, C4 and C5": "1 C at 1.37 Å, 1 N at 1.36 to 1.37 Å (C–C–N 106 to 111°) and 1 Br at 1.85 to 1.87 Å", "C2 and C7": "1 H at 1.08 Å and 2 N at 1.32 to 1.35 Å (N–C–N 112°)", "C6 and C8": "3 H at 1.09 Å and 1 N at 1.45 Å", "H1, H2, H3, H4, H5, H6, H7 and H8": "1 C at 1.08 to 1.09 Å", "N1 and N4": "3 C at 1.35 to 1.45 Å", "N2 and N3": "2 C at 1.32 to 1.36 Å (105° apart)", "Br1, Br2, Br3 and Br4": "1 C at 1.85 to 1.87 Å"}, "lowest_mixture_of_other_formulas": [{"formula": "NH4Br3", "space_group": "Pnma", "share_of_atoms": 0.333, "formation_energy_eV_per_atom": -0.467, "structure_is_by_analogy": true}, {"formula": "C", "share_of_atoms": 0.333}, {"formula": "NH4Br", "space_group": "P-43m", "share_of_atoms": 0.25, "formation_energy_eV_per_atom": -0.6, "structure_is_from": "the Materials Project"}, {"formula": "N2", "space_group": "P4_2/mnm", "share_of_atoms": 0.083, "formation_energy_eV_per_atom": -0.047, "structure_is_from": "the Materials Project"}], "energy_above_that_mixture_meV_per_atom": 331}, "measured": ["Measured at 174 K: a = 7.449 Å, b = 7.537 Å, c = 12.403 Å, α = 73.47°, β = 79.92° and γ = 85.45° (Noland et al., Acta Crystallographica E, 2003; COD 2201744). The relaxed volume is 4.3% smaller. In the measured cell, the relaxed fractional coordinates put every atom but H within 0.13 Å of its measured place, and every H within 0.24 Å. A measured place of H is often rough, above all where it was found with X-rays, which hardly see H and put it too near the atom that it is bonded to.", "Measured: volume 13.69 Å³/atom (174 K, diffraction)."], "structure": {"cell": {"a": 7.321, "b": 7.433, "c": 12.202, "alpha": 73.69, "beta": 80.63, "gamma": 85.58}, "sites": [["C", "2i", 0.0219, 0.254, 0.4563], ["C", "2i", 0.0424, 0.295, 0.6241], ["C", "2i", 0.2026, 0.2742, 0.4662], ["C", "2i", 0.2616, 0.8026, 0.9641], ["C", "2i", 0.2593, 0.977, 0.9822], ["C", "2i", 0.2799, 0.7429, 0.4106], ["C", "2i", 0.3238, -0.0052, 0.7986], ["C", "2i", 0.3159, 0.3019, 0.8466], ["H", "2i", -0.0016, 0.3104, 0.71], ["H", "2i", 0.1907, 0.3656, 0.8836], ["H", "2i", 0.3169, 0.7208, 0.3251], ["H", "2i", 0.3233, 0.8807, 0.4092], ["H", "2i", 0.3477, 0.6347, 0.4728], ["H", "2i", 0.3355, 0.3565, 0.7529], ["H", "2i", 0.3541, 0.0581, 0.7068], ["H", "2i", 0.4341, 0.3354, 0.8806], ["N", "2i", 0.0802, 0.7317, 0.4413], ["N", "2i", 0.2152, 0.2998, 0.5706], ["N", "2i", 0.3018, 0.8141, 0.85], ["N", "2i", 0.2989, 0.1, 0.8744], ["Br", "2i", 0.0842, 0.7721, 0.6662], ["Br", "2i", 0.2145, 0.576, 0.0776], ["Br", "2i", 0.2099, 0.0541, 0.1163], ["Br", "2i", 0.406, 0.2747, 0.3516]], "relaxed_in": "r²SCAN+rVV10", "before_relaxation": {"source": "a measured one from the Crystallography Open Database", "space_group": "P-1", "cell": {"a": 7.449, "b": 7.537, "c": 12.403, "alpha": 73.47, "beta": 79.92, "gamma": 85.45}, "sites": [["C", "2i", 0.0192, 0.2555, 0.4507], ["C", "2i", 0.0388, 0.2878, 0.6185], ["C", "2i", 0.1948, 0.2696, 0.4609], ["C", "2i", 0.2563, 0.8136, 0.9646], ["C", "2i", 0.2594, 0.9821, 0.9822], ["C", "2i", 0.2804, 0.7382, 0.4169], ["C", "2i", 0.3173, 0.0014, 0.8006], ["C", "2i", 0.3216, 0.3043, 0.8465], ["H", "2i", 0.0052, 0.2987, 0.6939], ["H", "2i", 0.2137, 0.3621, 0.8821], ["H", "2i", 0.3161, 0.7267, 0.3393], ["H", "2i", 0.3219, 0.8561, 0.4209], ["H", "2i", 0.3364, 0.6357, 0.4701], ["H", "2i", 0.3371, 0.3566, 0.7636], ["H", "2i", 0.3458, 0.0511, 0.7204], ["H", "2i", 0.4298, 0.3281, 0.8747], ["N", "2i", 0.0836, 0.7327, 0.4474], ["N", "2i", 0.2099, 0.2906, 0.5649], ["N", "2i", 0.2921, 0.823, 0.8517], ["N", "2i", 0.2982, 0.1047, 0.875], ["Br", "2i", 0.0855, 0.7661, 0.6704], ["Br", "2i", 0.2071, 0.59, 0.0774], ["Br", "2i", 0.2191, 0.0586, 0.1141], ["Br", "2i", 0.3977, 0.2674, 0.3482]]}}, "notes_on_the_results": {"notes": ["DFT reaches this structure both by itself and after a learned potential has taken the relaxation's first steps. No distortion of lower symmetry was looked for, except any that an order of spins or orbitals brings, so the crystal may be unstable against one.", "The strongest bonds, judged by their lengths, form separate C₄H₄N₂Br₂ groups, and the shortest contact between those is H–N at 2.37 Å. Between atoms other than H it is N–Br at 3.05 Å.", "No moments survive from a start with parallel spins.", "The band gap is indirect, from a point near k = (−0.43, 0.25, 0.02) to the zone-boundary point k = (0, 0, 0.5). The least direct gap lies at a point near k = (0.25, −0.08, 0.14). Here k is in the reciprocal axes of the conventional cell."]}, "run_times": {"relaxation_and_ground_state": ["The learned potential PET-MAD, first guess at the structure, which DFT may not use (48 atoms): 27 s on 4 vCPUs (Intel Xeon).", "r²SCAN+rVV10 single point, 2 runs (48 atoms, 18 k-points, spin-polarised): 20 to 22 s each on 16 vCPUs (Intel Xeon).", "r²SCAN+rVV10 relaxation, 4 runs (48 atoms): from 12 s (18 k-points, 2 steps) to 1.9 min (18 k-points, 13 steps) on 16 vCPUs (Intel Xeon), summing to 3.1 min.", "r²SCAN+rVV10 single point with band energies, 3 runs (48 atoms, 18 k-points): from 24 s (bands at 30 k-points) to 42 s (bands at 96 k-points) on 16 vCPUs (Intel Xeon), summing to 1.7 min.", "Together these used 90 vCPU-minutes."]}}